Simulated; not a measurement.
{"formula": "YAl3N4", "space_group": "Cm", "property": "a dopant's or impurity's charge states, levels and formation energy", "of": {"defect": "Ge on Al's site", "site": ["Al", "2a", 0.2359, 0, 0.8852]}, "series": ["Guests on Al's site in YAl3N4 (Cm)", "Ge on Al's site in different crystals"], "results": {"r²SCAN": {"method": {"name": "r²SCAN supercell at one k-point, searched from several starting structures in PBEsol, corrected for its size, and set against HSE06's band edges, with the energies of the states that are stable or nearly so from a larger supercell of 144 atoms", "program": "VASP 6.6.1 for the supercells and the alignment of the band edges, and our DFT code for the host's permittivities, gap in HSE06 and competing phases, with our own scripts for the search, the relaxations and the size correction", "known_error": "As it's run here, 16 levels of single donors were 0.12 eV from measured ones on average, or 39% of their mean depth. It gave no value for 4 more, which may be the harder ones. The tests of the method as it's run here weren't blind: the calculation, and our rules for which values count, were refined after results on those cases had been seen, though nothing was fitted to them. With earlier builds and no larger supercell, a blind test missed our pass mark on 20 donors, whose depths were 0.15 eV from measured ones on average (75% of the mean depth). Formation energies were checked only for 8 interstitial 3d metals in Si, and were 0.43 eV (16%) from measured ones on average, and mostly too low.", "formation_energies": "They are VASP's, all lowered by 0.07 eV, which is our DFT code's difference from it on single points at a charge of +1, each with its own elements. That is because VASP's PAW files here are lighter."}, "values": {"host_band_gap_in_HSE06_eV": 3.71, "stable_charges": null, "transition_levels": [{"charges": "+1/0", "above_valence_band_eV": null, "below_conduction_band_eV": null}, {"charges": "0/-1", "above_valence_band_eV": null, "below_conduction_band_eV": null}], "formation_energy_with_fermi_level_at_valence_band_top_eV": {"+1": -1.56, "0": null, "-1": 4.21}, "formation_energy_with_fermi_level_in_mid_gap_eV": null, "growth_for_these_energies": {"favours_the_defect": "most", "chemical_potentials_from_elements_at_0_K_eV": {"Ge": 0.0, "Al": -2.23}, "in_equilibrium_with": ["the phases into which the crystal would decompose, in its place", "elemental Ge", "N₂ gas at 1000 K and 1 bar", "solid AlN from the Materials Project"]}, "unpaired_electrons": {"+1": 0, "0": 1, "-1": 0}}, "bader_charges": {"method": "Bader's partition of r²SCAN's density in our DFT code, on VASP's structures and spins, in units of e. They are usually much smaller than formal charges.", "by_the_cell's_charge": {"+1": {"guest": 1.93, "atom_that_it_replaces": 2.47, "nearest_neighbours": [{"element": "N", "count": 4, "mean_charge": -2.08, "in_the_perfect_crystal": -2.39}]}, "−1": {"guest": 0.93, "atom_that_it_replaces": 2.47, "nearest_neighbours": [{"element": "N", "count": 3, "mean_charge": -2.13, "in_the_perfect_crystal": -2.36}]}}}, "second_code": {"method": "Our DFT code repeated the stable states in r²SCAN as single points on VASP's structures and spins, with its own PAW files and its own energies of the elements. It then searched each for a lower electronic state, with the spin free and the atoms held. The structures, the band edges, any change in a larger supercell and any hydrogen-like estimate are taken from the first calculation, so those aren't checked. For a localised carrier only the closed shell at its structure was repeated, since its energy is taken from that.", "search_by_charge": {"+1": "It found no state more than 0.05 eV lower.", "−1": "It found no state more than 0.05 eV lower."}}}, "HSE06": {"method": {"name": "HSE06 supercell at one k-point, with the atoms relaxed from where r²SCAN left them after a search in PBEsol, and corrected for its size, with r²SCAN's changes of energy in a larger supercell of 144 atoms", "program": "Our DFT code, after the semilocal runs in VASP 6.6.1, with our own scripts for the search, the relaxations and the size correction", "known_error": "As it's run here, 19 levels of single donors were 0.10 eV from measured ones on average, or 32% of their mean depth. It gave no value for 1 more, which may be the harder ones. The tests of the method as it's run here weren't blind: the calculation, and our rules for which values count, were refined after results on those cases had been seen, though nothing was fitted to them. With an earlier build of VASP, no larger supercell and the atoms held, a blind test missed our pass mark on 20 donors, whose depths were 0.13 eV from measured ones on average (59% of the mean depth)."}, "values": {"host_band_gap_eV": 3.73, "stable_charges": [1, -1], "transition_levels": [{"charges": "+1/-1", "above_valence_band_eV": 2.91, "below_conduction_band_eV": 0.82}]}}, "DD-RSH-CAM": {"method": {"name": "DD-RSH-CAM supercell at one k-point, with the atoms relaxed from where r²SCAN left them after a search in PBEsol, and corrected for its size, with r²SCAN's changes of energy in a larger supercell of 144 atoms", "program": "Our DFT code, after the semilocal runs in VASP 6.6.1, with our own scripts for the search, the relaxations and the size correction", "known_error": "As it's run here, 20 levels of single donors were 0.15 eV from measured ones on average, or 50% of their mean depth, and mostly too deep. The tests of the method as it's run here weren't blind: the calculation, and our rules for which values count, were refined after results on those cases had been seen, though nothing was fitted to them. With an earlier build of VASP, no larger supercell and the atoms held, a blind test missed our pass mark on 17 donors, whose depths were 0.19 eV from measured ones on average (79% of the mean depth)."}, "values": {"host_band_gap_eV": 4.26, "stable_charges": [1, -1], "transition_levels": [{"charges": "+1/-1", "above_valence_band_eV": 3.39, "below_conduction_band_eV": 0.87}]}}}, "formation_energy_from_the_elements_in_mid_gap": {"about": "The guest comes from its element at 0 K, and any atom that it replaces returns to its own, so no compound limits their chemical potentials. The Fermi level is in the middle of HSE06's gap, and each method has its own lowest charge there. The elements have r²SCAN's structures and magnetic orders in each method, but for weak moments and moves worth under 0.05 eV, and any change that r²SCAN found in a larger supercell is added in each. Unless it's noted otherwise, the r²SCAN and rev-vdW-DF2 values are VASP's, shifted by our DFT code's difference from it on single points in r²SCAN. The HSE06 value comes from the same code and supercells as its levels, with no dispersion forces. The rev-vdW-DF2 value comes from single points in VASP on r²SCAN's structures and spins, at each charge within 0.5 eV of the lowest in r²SCAN. HSE06's and rev-vdW-DF2's formation energies haven't been checked against measurements.", "r²SCAN": {"no_value": "It isn't settled in this method."}, "HSE06": {"program": "our DFT code", "charge": 1, "energy_eV": 2.41, "by_charge_with_fermi_level_at_valence_band_top_eV": {"+1": 0.55, "−1": 6.36}}, "rev-vdW-DF2": {"no_value": "It isn't settled in this method."}}, "explaining_quantities": {"about": "These are for the first supercell, and the charges that came out stable, except those whose energy is only an estimate. Each functional relaxes from the last one's structure, and stops once it's predicted to gain under 8 meV more (16 in r²SCAN, after its first step), so distances may be a few hundredths of an Å off its own minimum, or still the last one's. One k-point can split bonds that should be equal, by as much as 6% for a soft centre in a narrow gap, and so a splitting of that size doesn't show a real distortion. A guest's move off its site may be false too. Orbitals are Kohn–Sham ones at the supercell's one k-point, which misses the band edges, and count from that functional's own valence-band top with no correction for the cell's charge, so they aren't transition levels. The nearest atoms needn't all be bonded.", "host_band_edges_on_r²SCAN's_structure_with_the_mean_potentials_aligned": {"r²SCAN": {"valence_band_top_eV": 0.0, "conduction_band_bottom_eV": 2.99}, "HSE06": {"valence_band_top_eV": -0.67, "conduction_band_bottom_eV": 3.04}}, "host_static_permittivity_in_r²SCAN_principal_values": [9.7, 9.8, 11.6], "r²SCAN": {"moments_and_shares": "within VASP's atomic spheres", "nearest_atoms_of_the_replaced_atom_Å": {"N": [1.91, 1.93, 1.93, 2.06]}, "by_charge": {"+1": {"is_settled": false, "no_atom_moved_in_this_functional": true, "nearest_atoms_Å": {"N": [1.91, 1.92, 1.92, 2.02]}, "guest_off_its_site_Å": 0.01, "largest_move_of_a_host_atom_Å": 0.04, "the_cell's_moment_μB": 0, "highest_filled_orbital": {"eV": -0.08, "percent_on_the_guest": 0}, "lowest_empty_orbital": {"eV": 3.4}}, "0": {"is_settled": false, "nearest_atoms_Å": {"N": [1.94, 1.96, 1.96, 2.76]}, "guest_off_its_site_Å": 0.17, "largest_move_of_a_host_atom_Å": 0.54, "percent_of_the_trapped_carrier_on_the_guest": 32}, "-1": {"is_settled": false, "nearest_atoms_Å": {"N": [1.99, 2.02, 2.02], "Y": [2.89]}, "guest_off_its_site_Å": 0.2, "largest_move_of_a_host_atom_Å": 1.01, "the_cell's_moment_μB": 0, "highest_filled_orbital": {"eV": 1.18, "percent_on_the_guest": 30}, "lowest_empty_orbital": {"eV": 3.66, "percent_on_the_guest": 7}}}}, "HSE06": {"moments_and_shares": "Hirshfeld's and Voronoi's, in our DFT code", "nearest_atoms_of_the_replaced_atom_Å": {"N": [1.91, 1.93, 1.93, 2.07]}, "by_charge": {"+1": {"nearest_atoms_Å": {"N": [1.88, 1.9, 1.9, 2.0]}, "guest_off_its_site_Å": 0.01, "largest_move_of_a_host_atom_Å": 0.05, "the_cell's_moment_μB": 0, "highest_filled_orbital": {"eV": -0.08, "percent_on_the_guest": 0}, "lowest_empty_orbital": {"eV": 4.3, "percent_on_the_guest": 7}}, "-1": {"nearest_atoms_Å": {"N": [1.97, 2.01, 2.01], "Y": [2.89]}, "guest_off_its_site_Å": 0.19, "largest_move_of_a_host_atom_Å": 1.03, "the_cell's_moment_μB": 0, "highest_filled_orbital": {"eV": 1.41, "percent_on_the_guest": 30}, "lowest_empty_orbital": {"eV": 4.44, "percent_on_the_guest": 5}}}}, "DD-RSH-CAM": {"moments_and_shares": "Hirshfeld's and Voronoi's, in our DFT code", "nearest_atoms_of_the_replaced_atom_Å": {"N": [1.91, 1.93, 1.93, 2.07]}, "by_charge": {"+1": {"nearest_atoms_Å": {"N": [1.88, 1.9, 1.9, 2.0]}, "guest_off_its_site_Å": 0.01, "largest_move_of_a_host_atom_Å": 0.06, "the_cell's_moment_μB": 0, "highest_filled_orbital": {"eV": -0.08, "percent_on_the_guest": 0}, "lowest_empty_orbital": {"eV": 4.95, "percent_on_the_guest": 5}}, "-1": {"nearest_atoms_Å": {"N": [1.95, 2.01, 2.01], "Y": [2.87]}, "guest_off_its_site_Å": 0.2, "largest_move_of_a_host_atom_Å": 1.05, "the_cell's_moment_μB": 0, "highest_filled_orbital": {"eV": 1.52, "percent_on_the_guest": 31}, "lowest_empty_orbital": {"eV": 5.07, "percent_on_the_guest": 5}}}}}, "structure": {"host": {"relaxed_in": "r²SCAN", "relaxed_by": "our DFT code", "cell": {"a": 11.845, "b": 3.271, "c": 5.736, "beta": 118.34}, "sites": [["Y", "2a", 0, 0, 0], ["Al", "2a", 0.2359, 0, 0.8852], ["Al", "2a", 0.4979, 0, 0.4855], ["Al", "2a", 0.7508, 0, 0.414], ["N", "2a", 0.053, 0, 0.6809], ["N", "2a", 0.3036, 0, 0.2896], ["N", "2a", 0.5731, 0, 0.2669], ["N", "2a", 0.7878, 0, 0.784]], "starting_structure": "an ordered model of a disordered alloy, made by putting other elements into a structure from the Materials Project or the Crystallography Open Database and relaxing it with the learned potential PET-OMat"}, "defect_in_r²SCAN": {"supercell_vectors_Å": [[0.0, -9.812, 0.0], [9.133, 0.0, 5.029], [-8.634, -4.906, 5.067]], "the_16_nearest_atoms_from_the_guest_by_charge_Å": {"+1, not settled": [["N", -1.6, -0.01, -1.04], ["N", 0.88, -1.62, -0.52], ["N", 0.88, 1.62, -0.52], ["N", -0.28, 0.0, 2.0], ["Al", -1.74, 1.66, -2.04], ["Al", -1.74, -1.67, -2.04], ["Y", -3.12, 0.0, 0.58], ["Al", 1.47, 1.63, -2.42], ["Al", 1.47, -1.63, -2.42], ["Al", -0.01, 3.29, 0.01], ["Al", -0.01, -3.29, 0.01], ["Y", 2.84, 1.64, 0.56], ["Y", 2.84, -1.64, 0.56], ["Al", -1.27, 1.66, 2.66], ["Al", -1.27, -1.66, 2.66], ["Al", 1.52, 0.0, 3.03]], "0, not settled": [["N", -1.6, 0.0, -1.1], ["N", 0.95, -1.66, -0.45], ["N", 0.95, 1.66, -0.45], ["N", -0.26, 0.0, 2.75], ["Y", -2.95, 0.0, 0.72], ["Al", -1.72, 1.68, -1.96], ["Al", -1.72, -1.69, -1.96], ["Al", 1.52, -1.66, -2.3], ["Al", 1.52, 1.66, -2.3], ["Al", 0.03, 3.28, 0.15], ["Al", 0.03, -3.28, 0.15], ["Y", 2.84, 1.62, 0.74], ["Y", 2.84, -1.63, 0.74], ["N", -0.2, 1.67, -3.02], ["N", -0.2, -1.68, -3.02], ["Al", -1.24, 1.63, 2.92]], "-1, not settled": [["N", -1.56, 0.01, -1.24], ["N", 1.02, -1.68, -0.49], ["N", 1.01, 1.68, -0.49], ["Y", -2.82, 0.0, 0.66], ["Al", -1.65, -1.69, -2.02], ["Al", -1.64, 1.7, -2.02], ["N", -0.17, 0.0, 3.21], ["Al", 0.1, -3.26, 0.11], ["Al", 0.1, 3.26, 0.11], ["Al", 1.57, -1.67, -2.33], ["Al", 1.57, 1.68, -2.33], ["Y", 2.87, 1.61, 0.73], ["Y", 2.88, -1.61, 0.73], ["N", -0.12, -1.73, -3.08], ["N", -0.13, 1.73, -3.09], ["Al", -1.18, -1.58, 2.97]]}}}, "notes": {"on all the methods": ["Charges from +1 to −1 were calculated, in a supercell of 72 atoms whose images lie 9.8 Å apart. There, at one mean-value k-point, away from Γ, VASP relaxed 93 defect structures with PBEsol, and then, with r²SCAN, the best at each charge that the defect held. A relaxation stops, often at its first step in the second functional, once it is predicted to gain under 4 meV more in the first or 8 meV in the second (16 after its first step), and that gain is counted. One that runs out of steps may have up to 50 meV left. The size correction (after Kumagai and Oba) uses a static permittivity of 9.7 to 11.6 by axis. Of the structures in PBEsol, 28 began from random distortions on the reported site, at charges of +1, 0 and −1. Where PBEsol left other forms near the best there, the lowest few were relaxed in r²SCAN too. Last, two in PBEsol began from the best structure of a nearby charge. That stage found no clearly lower state that is counted. Since the first supercell's size can decide between close structures, one more of them, at a charge of −1, was relaxed in r²SCAN in a larger one too. No clearly lower state came of that. Each of three sites of Al had its own search through the charges. The numbers here are for the site Al1, on which the defect costs least in r²SCAN, to within 0.05 eV, at a charge of 0.", "The levels on the other sites are only for information, and are from r²SCAN's energies in the first supercell, counted from HSE06's valence-band top. On Al3 it costs 0.09 eV less in mid-gap, and has (+1/0) at 2.96 eV; (0/−1) unsettled at 3.53 eV. On Al2 it costs 0.06 eV less in mid-gap, and has (+1/0) at 3.08 eV; (0/−1) unsettled at 3.45 eV.", "Only the nearest neighbours are listed, so longer bonds may be left out.", "An element's sites are numbered in the order in which the structure lists them.", "Every value leaves out spin–orbit coupling, which in r²SCAN hardly changes the host's gap.", "The host was relaxed with its symmetry kept. On a coarser k-mesh that both codes took, VASP's gap with the supercell's PAW files differs from our DFT code's in HSE06 by −0.021 eV (−0.6%), and in DD-RSH-CAM by −0.032 eV (−0.8%).", "DD-RSH-CAM's share of exact exchange comes from the electronic permittivity in r²SCAN, and wasn't made self-consistent. Fitted to the screening in the random-phase approximation on r²SCAN's bands, its inverse range is 1.39 Å⁻¹.", "The search can still miss a lower structure. In 91 settled defects of a random sample, twelve further random starting structures at each charge that they held lowered the least energy at some Fermi level by over 0.1 eV in 11, in r²SCAN's first supercell. The median of those falls was 0.4 eV (17% of the gap), and the largest 1.9 eV. Counting unstable charges too, 27 of 424 states fell by over 0.1 eV. This record's values include no such further random structures.", "To scale any error here, 0.1 eV is 2.7% of this crystal's gap in HSE06. The tests and other runs of ours that the methods' notes cite mostly used earlier builds of the programs."], "on r²SCAN": ["Aligned by the mean electrostatic potential, HSE06's valence-band top lies 0.67 eV below r²SCAN's, and its conduction-band bottom 0.05 eV above r²SCAN's, whose gap is 2.99 eV with the supercell's settings. Unless it is said below, a deep level stays put while those edges move, so its depth changes by that edge's shift.", "With r²SCAN, VASP also relaxed the states that are stable or nearly so in a larger supercell, of 144 atoms whose images lie 12.4 Å apart, and corrected them likewise. That changed their energies by −0.02 eV at +1, +0.02 eV at 0 with the electron trapped and +0.17 eV at −1. The results include those changes, while the structures and the relaxation that follows a capture are the first cell's. Any other charge takes the change of the nearest one that was repeated without a trapped carrier. Counting from the valence-band top, the first cell alone gave (+1/0) at 2.65 eV; (0/−1) unsettled at 2.93 eV. Not all of that is settled.", "The charges' crossing (+1/−1) lies 2.88 eV above the valence-band top.", "At a charge of +1, it has 4 N at 1.91 to 2.02 Å, where Al had 4 N at 1.91 to 2.06 Å. At a charge of −1, it has 3 N at 1.99 to 2.02 Å, where Al had 4 N at 1.91 to 2.06 Å (of which 1 N is now 3.22 Å away), and one N atom has moved 1.0 Å away from the defect's site. At a charge of 0 the defect has the localised electron. 32% of its orbital is on one Ge, with 49% in all on four N nearby. The Ge's 4 bonds to N, of 1.91 to 2.02 Å, lengthen by between 0.03 and 0.74 Å. The Ge moves 0.21 Å relative to those neighbours. A bond breaks between one Ge and one N, which part from 2.02 to 2.76 Å.", "These energies put the crystal 276 meV per atom above its competing phases of other formulas, so it is taken as level with them, which narrows the chemical potentials' range or fixes them.", "The following capture's numbers are only for information, and aren't settled, since the energy of one of its two charges isn't. At a charge of 0 the defect can capture a hole from the valence-band top, which frees 2.69 eV. The atoms then move, by 3.8 amu^½ Å in mass-weighted distance, and give 1.53 eV to phonons, so the emission peaks at 1.15 eV. Of that relaxation, 0.21 eV is the correction for the cell's size, mostly for the ions' polarisation beyond it. The motion and its forces are only those within the cell. By the forces that set off that motion, the phonons' mean energy is 43 meV, and so the Huang–Rhys factor is 36. That makes the band 0.61 eV wide at half its height in the cold, and 0.73 eV at 300 K. The two states' parabolas cross 0.22 eV up, which is the classical barrier to capture without light. Any error in HSE06's gap passes into these energies.", "At a charge of 0 the electron is loosely trapped. In our tests such ones came out up to 1.1 eV deeper than in HSE06, so that charge's energy and levels aren't settled. That charge may be the lowest in mid-gap, so the energy there isn't settled.", "These numbers aren't settled, and are only for information. The charges that came out stable are +1, 0 and −1. With the Fermi level at the valence-band top, the formation energy came out at 1.12 eV at a charge of 0. A localised carrier's energy is from an orbital of the distorted cell without it, and moves with its band edge from r²SCAN to HSE06. Counted from the valence-band top, the runs put the level (+1/0) at 2.69 eV and the level (0/−1) at 3.08 eV. In mid-gap the formation energy came out at 0.29 eV.", "N₂ is taken as no richer than at 1000 K and 1 bar, and all else is at 0 K. With the Fermi level less than 1.56 eV above the valence-band top its energy is below zero, so it would form until it had pushed the Fermi level back. No growth is in equilibrium with so unstable a crystal. ", "HSE06 often makes so wide a gap too narrow, by a few tenths of an eV or, in the widest, by over 2 eV, so levels may lie further from one edge or both than is given, and one just inside the true gap may be missed. The edges' error also passes into the formation energies of charged states, and of those with a shallow or localised carrier.", "The chemical potentials rest on energies at 0 K in r²SCAN, by our DFT code, of the elements, the host and any competing phases, each relaxed within its symmetry and searched for lower magnetic states in small cells. Those phases were picked from lists of known and predicted crystals by earlier calculations and learned potentials' estimates, so one may have been missed. Unmeasured cells that seem to be only the host with a little of the guest weren't counted."], "on HSE06": ["Our DFT code then relaxed the perfect cell and four of the defect's structures in HSE06, on the same lattice. The perfect cell's atoms moved by up to 0.01 Å, which gained 0.02 eV, and the defect's structures were given the same moves beforehand. The valence-band top and the gap of 3.73 eV are HSE06's by our DFT code for the crystal's own cell, whose atoms were relaxed likewise, but on a k-mesh and with its symmetry kept. That widened the gap by 0.02 eV.", "At each structure's end our DFT code searched for a lower electronic state, with the net spin free. The atoms were held in that search, so it can miss a state that is lower only once they have moved. For the states that count it found none more than 0.03 eV lower.", "With r²SCAN, VASP also relaxed the states that are stable or nearly so in a larger supercell, of 144 atoms whose images lie 12.4 Å apart, and corrected them likewise. That changed their energies by −0.02 eV at +1, +0.02 eV at 0 and +0.17 eV at −1. HSE06 wasn't run in that cell, and its energies at those charges are given the same changes. Any other charge takes the change of the nearest one that was repeated without a trapped carrier. Where its own electron is spread and not trapped, that state takes the change of the one without it.", "As the Fermi level rises through the gap, the defect's charge goes from +1 to −1. (+1/−1) lies 2.91 eV above the valence-band top and 0.82 eV below the conduction-band bottom. It takes more than one electron at once (negative U), and there the charge 0 lies 0.37 eV higher.", "Counting from the valence-band top, the study from r²SCAN's energies, in HSE06's gap of 3.71 eV on r²SCAN's structure, has (+1/0) at 2.69 eV; (0/−1) unsettled at 3.08 eV. That study's energy at a charge of 0 isn't plain r²SCAN's, whose self-interaction tends to spread a carrier. The trapped electron's energy is taken from its orbital, as calculated in the same structure without that carrier. Not all of that study's levels are settled.", "At a charge of +1, it has 4 N at 1.88 to 2.00 Å, where Al had 4 N at 1.91 to 2.07 Å. At a charge of −1, it has 3 N at 1.97 to 2.01 Å, where Al had 4 N at 1.91 to 2.07 Å (of which 1 N is now 3.22 Å away), and one N atom has moved 1.0 Å away from the defect's site.", "The defect's own relaxation in HSE06 gained 0.02 eV at +1, 0.02 eV at 0 and 0.03 eV at −1. With self-interaction taken out, the study in r²SCAN traps an electron 1.02 eV from the conduction-band bottom, at a charge of 0. Methods can differ by half an eV or more on such a carrier, even on one structure.", "The following capture's numbers are only for information, and aren't settled, since one of its two states isn't counted as stable. At a charge of −1 the defect can capture a hole from the valence-band top, which frees 2.54 eV. The atoms then move, by 2.9 amu^½ Å in mass-weighted distance, and give 0.89 eV to phonons, so the emission peaks at 1.64 eV. Of that relaxation, 0.20 eV is the correction for the cell's size, mostly for the ions' polarisation beyond it. The motion and its forces are only those within the cell. By the forces that set off that motion, the phonons' mean energy is 55 meV, and so the Huang–Rhys factor is 16. That makes the band 0.52 eV wide at half its height in the cold, and 0.59 eV at 300 K. The two states' parabolas cross 0.76 eV up, which is the classical barrier to capture without light. Any error in HSE06's gap passes into these energies. This capture is at the level (0/−1), 2.54 eV above the valence-band top and 1.19 eV below the conduction-band bottom. That isn't among the levels above, since the state at a charge of 0 misses being stable by 0.37 eV where it comes nearest. In that state, with one unpaired electron and 54% of the atoms' spin on one Ge and one N, it has 3 N at 1.91 to 1.94 Å, where Al had 4 N at 1.91 to 2.07 Å (of which 1 N is now 2.79 Å away).", "HSE06 often makes so wide a gap too narrow, by a few tenths of an eV or, in the widest, by over 2 eV, so levels may lie further from one edge or both than is given, and one just inside the true gap may be missed."], "on DD-RSH-CAM": ["Our DFT code then relaxed the perfect cell and four of the defect's structures in DD-RSH-CAM, on the same lattice. The perfect cell's atoms moved by up to 0.01 Å, which gained 0.03 eV, and the defect's structures were given the same moves beforehand. The valence-band top and the gap of 4.26 eV are DD-RSH-CAM's by our DFT code for the crystal's own cell, whose atoms were relaxed likewise, but on a k-mesh and with its symmetry kept. That widened the gap by 0.04 eV. DD-RSH-CAM's share of exact exchange falls from 100% at short range to 20% at long range, which is the inverse of the crystal's electronic permittivity, and is half way between at 0.3 Å.", "At each structure's end our DFT code searched for a lower electronic state, with the net spin free. The atoms were held in that search, so it can miss a state that is lower only once they have moved. For the states that count it found none more than 0.03 eV lower.", "With r²SCAN, VASP also relaxed the states that are stable or nearly so in a larger supercell, of 144 atoms whose images lie 12.4 Å apart, and corrected them likewise. That changed their energies by −0.02 eV at +1, +0.02 eV at 0 and +0.17 eV at −1. DD-RSH-CAM wasn't run in that cell, and its energies at those charges are given the same changes. Any other charge takes the change of the nearest one that was repeated without a trapped carrier. Where its own electron is spread and not trapped, that state takes the change of the one without it.", "As the Fermi level rises through the gap, the defect's charge goes from +1 to −1. (+1/−1) lies 3.39 eV above the valence-band top and 0.87 eV below the conduction-band bottom. It takes more than one electron at once (negative U), and there the charge 0 lies 0.35 eV higher.", "Counting from the valence-band top, the study from r²SCAN's energies, in HSE06's gap of 3.7 eV, has (+1/0) at 2.69 eV; (0/−1) unsettled at 3.08 eV. That puts (+1/0) 1.02 eV below HSE06's conduction-band bottom. That study's energy at a charge of 0 isn't plain r²SCAN's, whose self-interaction tends to spread a carrier. The trapped electron's energy is taken from its orbital, as calculated in the same structure without that carrier. Not all of that study's levels are settled.", "At a charge of +1, it has 4 N at 1.88 to 2.00 Å, where Al had 4 N at 1.91 to 2.07 Å. At a charge of −1, it has 3 N at 1.95 to 2.01 Å, where Al had 4 N at 1.91 to 2.07 Å (of which 1 N is now 3.25 Å away), and one N atom has moved 1.0 Å away from the defect's site.", "The defect's own relaxation in DD-RSH-CAM gained 0.02 eV at +1, 0.03 eV at 0 and 0.03 eV at −1. With self-interaction taken out, the study in r²SCAN traps an electron 1.02 eV from the conduction-band bottom, at a charge of 0. Methods can differ by half an eV or more on such a carrier, even on one structure.", "The following capture's numbers are only for information, and aren't settled, since one of its two states isn't counted as stable. At a charge of −1 the defect can capture a hole from the valence-band top, which frees 3.04 eV. The atoms then move, by 3.0 amu^½ Å in mass-weighted distance, and give 0.97 eV to phonons, so the emission peaks at 2.06 eV. Of that relaxation, 0.20 eV is the correction for the cell's size, mostly for the ions' polarisation beyond it. The motion and its forces are only those within the cell. By the forces that set off that motion, the phonons' mean energy is 55 meV, and so the Huang–Rhys factor is 18. That makes the band 0.54 eV wide at half its height in the cold, and 0.61 eV at 300 K. The two states' parabolas cross 1.1 eV up, which is the classical barrier to capture without light. Any error in DD-RSH-CAM's gap passes into these energies. This capture is at the level (0/−1), 3.04 eV above the valence-band top and 1.22 eV below the conduction-band bottom. That isn't among the levels above, since the state at a charge of 0 misses being stable by 0.35 eV where it comes nearest. In that state, with one unpaired electron and 56% of the atoms' spin on one Ge and one N, it has 3 N at 1.91 to 1.94 Å, where Al had 4 N at 1.91 to 2.07 Å (of which 1 N is now 2.82 Å away)."]}, "run_times": ["HSE06 single point, with a search for lower states, in our DFT code, 2 runs (72 atoms): 175 to 678 s each on 8 vCPUs (AMD EPYC, Intel Xeon).", "HSE06 relaxation, with a search for lower states, in our DFT code, 5 runs (72 atoms): 117 to 2,188 s each on 8 vCPUs (AMD EPYC, Intel Xeon).", "HSE06 band edges of the host in our DFT code (8 atoms): 15 s on 16 vCPUs (AMD EPYC).", "HSE06 relaxation of the host's own cell in our DFT code (8 atoms): 34 s on 8 vCPUs (AMD EPYC).", "HSE06 band edges of the host in our DFT code (8 atoms): 35 s on 8 vCPUs (Intel Xeon).", "DD-RSH-CAM single point, with a search for lower states, in our DFT code, 2 runs (72 atoms): 261 to 454 s each on 8 vCPUs (AMD EPYC).", "DD-RSH-CAM relaxation, with a search for lower states, in our DFT code, 5 runs (72 atoms): 179 to 1,865 s each on 8 vCPUs (AMD EPYC, Intel Xeon).", "DD-RSH-CAM band edges of the host in our DFT code (8 atoms): 25 s on 16 vCPUs (AMD EPYC).", "DD-RSH-CAM relaxation of the host's own cell in our DFT code (8 atoms): 42 s on 8 vCPUs (AMD EPYC).", "DD-RSH-CAM band edges of the host in our DFT code (8 atoms): 39 s on 8 vCPUs (AMD EPYC).", "HSE06 single point of a reference in our DFT code, 2 runs (1 to 2 atoms): 12 to 21 s each on 8 vCPUs (AMD EPYC).", "r²SCAN single point, with a search for lower states, in our DFT code, 4 runs (72 atoms): 29 to 54 s each on 8 vCPUs (AMD EPYC).", "r²SCAN single point of a reference in our DFT code, 2 runs (1 to 2 atoms): 3 s each on 8 vCPUs (AMD EPYC)."]}